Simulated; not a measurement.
{"formula": "K2LiAl3F12", "space_group": "R-3m", "property": "spin–orbit splittings at the band edges", "method": {"name": "r²SCAN with spin–orbit coupling", "program": "dft", "known_error": "In our tests on 11 semiconductors with no atom heavier than tellurium, r²SCAN's split-off energies were typically 5% under the measured ones (in Carrier and Wei, arXiv:cond-mat/0403409), while its gaps are usually too narrow, and its spin splittings have had only one test against measurement (Sakano et al., arXiv:1205.3005)."}, "notes": ["The bands, and so the gap, were made self-consistent with spin–orbit coupling, with no atom moved.", "The crystal has an inversion, which with time reversal keeps every level twofold, so no band's spins are split.", "Coordinates of k are in the reciprocal axes of the conventional cell.", "The remaining notes are on the crystal's structure and ground state.", "The gap of a halide in r²SCAN is typically 25 to 35% too narrow, by our tests."], "values": {"r²SCAN_gap_without_the_coupling_eV": 7.64, "r²SCAN_gap_with_the_coupling_eV": 7.63, "valence_top_at": "near k = (0.22, 0, 1.35)", "conduction_bottom_at": "Γ", "valence_spin_splitting_meV": 0, "valence_spin_splitting_coefficient_α_eV_Å": 0, "conduction_spin_splitting_meV": 0, "conduction_spin_splitting_coefficient_α_eV_Å": 0}, "structure": {"cell": {"a": 6.922, "c": 16.924}, "sites": [["K", "6c", 0, 0, 0.3629], ["Li", "3a", 0, 0, 0], ["Al", "9d", 0.5, 0, 0.5], ["F", "18h", 0.1266, 0.8734, 0.1808], ["F", "18h", 0.1437, 0.8563, 0.9357]], "relaxed_in": "r²SCAN", "starting_structure": "a calculated one from the Alexandria database"}, "ground_state": {"method": "r²SCAN", "program": "dft", "energy_above_hull_meV_per_atom": 22, "magnetic_order": "none"}, "notes_on_the_results": {"notes": ["Without the coupling, neither edge is a threefold level that lies clear of the other bands, so no split-off energy is given."]}, "run_times": {"this_property": ["r²SCAN+SOC single point with band energies (18 atoms, 50 k-points, with a search for the band edges over many further k-points): 6 s on 16 vCPUs (AMD EPYC)."]}}